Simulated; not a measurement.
{"subject": "a clean grain boundary", "material": "Al (fcc)", "boundary": "Σ57 (227)[1-10] symmetric tilt boundary", "method": "Plane-wave PAW DFT in our DFT code, at 0 K, without vibrations or spin–orbit coupling. The cell is a periodic bicrystal of 126 atoms, with two equivalent boundaries about 17 Å apart. r²SCAN relaxed its atoms (to 0.01 eV/Å, from a shaken start in place of the program's test for saddles) and its third vector, with the other two held at r²SCAN's bulk lattice. The boundary's energy is the bicrystal's excess over the perfect crystal, on the same k-points in the plane. The work of separation is the energy to part one boundary into two faces in the same repeat, so it has no plastic work and no larger reconstruction. The faces are as the cut leaves them, and may keep part of the boundary. r²SCAN relaxed the faces on a coarser mesh, and their energy is on the bicrystal's. The values in PBEsol and RPBE are single points on r²SCAN's structures, scaled evenly to each method's own bulk volume. The bicrystal's mesh has 72 k-points, a Gaussian smearing of 0.15 eV is extrapolated to none, and the smooth cutoff's middle is 450 eV in r²SCAN, 450 eV in PBEsol and 450 eV in RPBE. The search for lower electronic states was on for these energies.", "search": "Potentials only proposed the structures. 5,727 trials, many with annealing, varied the grains' slide and the boundary's number of atoms, in one coincidence cell alone. Most ran on the learned potential NEP89, and the learned potential PET-MAD ranked the best. The first two searches, which were independent, ended on the same energy. r²SCAN relaxed 4 candidates, and this is the lowest that ended soundly, or the simplest within 0.003 J/m² plus 0.7% of it. The cut is the weakest that the potential found among 83 flat and wavy ones, with the two weakest compared in r²SCAN.", "lab_check": "This sort missed its lab check, of clean boundaries in metals. The median of three of our higher-energy boundaries stood for a polycrystal. The energies were measured hot, and ours are at 0 K. Works of separation are unchecked.", "our_tests": "These are of samples from all our crystals. Of 62 boundaries searched again, about three times as long and from other seeds, 4 fell by 3 to 5% in energy and no other by over 1%. In 30, grains 1.7 times as thick changed the energy by 1.3% on average (at most 6.5%), and the excess volume by 0.03 Å (10% of its mean). Relaxing 13 again, with no symmetry and the program's own tolerances and test for saddles, left 12 within 0.5%, while one grain of the other transformed. On six, VASP's r²SCAN was within 3% of our DFT code's in the work of separation, and in the energy within 4%, or 0.003 J/m² for a twin of 0.02.", "geometry": {"relation": "The upper grain is the lower one turned by 180° about the boundary's normal.", "disorientation_deg": 44.0, "lower_grain's_directions": {"x": "[1-10]", "y": "[77-4]"}, "r²SCAN_lattice_constants_A": [3.995, 3.995, 3.995], "in_series": ["symmetric tilt about [1-10], at 44.0° (the tilt angle, which is 0° on (001))"]}, "boundary_energy_J_m2": {"r²SCAN": 0.475, "PBEsol": 0.391, "RPBE": 0.349}, "work_of_separation_J_m2": {"r²SCAN": 1.77, "PBEsol": 1.9, "RPBE": 1.45}, "agreement": "The methods agree on the sign of the boundary's energy, and span 27% of r²SCAN's value. The methods agree on the sign of the work of separation, and span 25% of r²SCAN's value.", "r²SCAN_plain_faces": {"about": "r²SCAN relaxed the perfect crystal's slab, 14 Å thick or more and in its smallest repeat, at the flat cut on this plane that the potential found weakest. Where the grains' planes differ, it's the mean of their two slabs. The work to those faces is the work of that cleaving less the boundary's energy.", "work_of_cleaving_the_perfect_crystal_J_m2": 2.22, "work_of_separation_to_those_faces_J_m2": 1.75}, "r²SCAN_form": {"about": "A bond joins atoms within 3.41 Å. An atom is disturbed if its nearest shells, of twelve or more atoms, lie, as a root mean square, over a tenth of the shortest bond from their places in either grain. A hole's radius is the distance from its middle to the nearest nucleus. Counts are for one boundary.", "excess_volume_A3_per_A2": 0.3, "repeat_in_coincidence_cells": 1, "repeat's_area_A2": 60.2, "the_boundary's_plane_is": "a mirror", "disturbed_atoms_per_nm2": 28.2, "net_bonds_missing_per_nm2": 8.3, "bonds_cut_in_separation_per_nm2": 44.8, "shortest_distances_A": {"bicrystal": {"Al–Al": 2.6}, "bulk": {"Al–Al": 2.82}}, "roomiest_hole's_radius_A": {"bicrystal": 2.2, "bulk": 2.0}}, "r²SCAN_sites": {"about": "The 12 most disturbed of the boundary's unlike sites, and then the bulk's.", "columns": ["element", "height_over_the_boundary_A", "in_each_repeat", "bonds", "shortest_bond_A", "mean_bond_A", "voronoi_volume_A3"], "rows": [["Al", 0.0, 1, 12, 2.82, 3.0, 19.4], ["Al", 0.0, 1, 12, 2.68, 2.83, 15.9], ["Al", 0.0, 1, 12, 2.82, 2.91, 17.7], ["Al", 0.0, 1, 12, 2.82, 2.88, 17.1], ["Al", 0.0, 1, 12, 2.82, 2.85, 16.7], ["Al", 1.4, 2, 12, 2.79, 2.91, 17.3], ["Al", 2.93, 2, 11, 2.68, 2.84, 17.0], ["Al", 2.23, 2, 11, 2.68, 2.8, 16.2], ["Al", 1.3, 2, 11, 2.6, 2.79, 16.0], ["Al", 1.33, 2, 11, 2.66, 2.81, 16.4], ["Al", 1.34, 2, 11, 2.68, 2.84, 16.9], ["Al", 4.51, 2, 12, 2.73, 2.82, 15.8], ["Al", "bulk", null, 12, 2.82, 2.82, 15.9]]}, "r²SCAN_other_forms": [{"repeat_in_coincidence_cells": 1, "boundary_energy_J_m2": 0.477, "excess_volume_A3_per_A2": 0.29}, {"repeat_in_coincidence_cells": 1, "boundary_energy_J_m2": 0.498, "excess_volume_A3_per_A2": 0.24}], "r²SCAN_structure": {"about": "The relaxed bicrystal, in Cartesian Å. One boundary lies at z = 16.97, and the other at about 0.", "cell": [[2.825, 0.0, 0.0], [0.0, 21.326, 0.0], [0.0, 0.0, 33.932]], "atoms": ["Al 2.12 14.66 0.00", "Al 0.71 19.47 0.00", "Al 2.12 2.84 0.00", "Al 0.71 7.52 0.00", "Al 2.12 10.16 0.00", "Al 2.12 5.37 1.30", "Al 0.71 0.71 1.33", "Al 2.12 17.30 1.34", "Al 0.71 12.49 1.40", "Al 2.12 8.01 2.23", "Al 0.71 3.28 2.43", "Al 2.12 19.91 2.46", "Al 0.71 15.17 2.49", "Al 2.12 10.59 2.93", "Al 0.71 5.93 3.58", "Al 2.12 1.21 3.69", "Al 0.71 17.83 3.72", "Al 2.12 13.18 3.89", "Al 0.71 8.56 4.51", "Al 2.12 3.84 4.81", "Al 0.71 20.45 4.88", "Al 2.12 15.77 4.96", "Al 0.71 11.16 5.35", "Al 2.12 6.49 5.90", "Al 0.71 1.78 6.06", "Al 2.12 18.39 6.13", "Al 0.71 13.74 6.32", "Al 2.12 9.10 6.85", "Al 0.71 4.42 7.18", "Al 2.12 21.03 7.28", "Al 0.71 16.34 7.39", "Al 2.12 11.69 7.75", "Al 0.71 7.04 8.24", "Al 2.12 2.36 8.44", "Al 0.71 18.97 8.52", "Al 2.12 14.29 8.72", "Al 0.71 9.63 9.22", "Al 2.12 4.99 9.57", "Al 0.71 0.29 9.68", "Al 2.12 16.91 9.78", "Al 0.71 12.22 10.11", "Al 2.12 7.59 10.64", "Al 0.71 2.93 10.84", "Al 2.12 19.55 10.90", "Al 0.71 14.84 11.07", "Al 2.12 10.17 11.61", "Al 0.71 5.55 12.00", "Al 2.12 0.87 12.09", "Al 0.71 17.48 12.16", "Al 2.12 12.77 12.45", "Al 0.71 8.15 13.08", "Al 2.12 3.49 13.25", "Al 0.71 20.11 13.28", "Al 2.12 15.39 13.39", "Al 0.71 10.73 14.03", "Al 2.12 6.16 14.48", "Al 0.71 1.41 14.51", "Al 2.12 18.04 14.53", "Al 0.71 13.31 14.74", "Al 2.12 8.84 15.57", "Al 0.71 4.02 15.63", "Al 2.12 20.62 15.64", "Al 0.71 15.96 15.66", "Al 0.71 6.66 16.97", "Al 2.12 1.85 16.97", "Al 0.71 18.49 16.97", "Al 2.12 13.81 16.97", "Al 0.71 11.16 16.97", "Al 0.71 15.96 18.27", "Al 2.12 20.62 18.30", "Al 0.71 4.02 18.31", "Al 2.12 8.84 18.36", "Al 0.71 13.31 19.19", "Al 2.12 18.04 19.40", "Al 0.71 1.41 19.42", "Al 2.12 6.16 19.45", "Al 0.71 10.73 19.90", "Al 2.12 15.39 20.54", "Al 0.71 20.11 20.66", "Al 2.12 3.49 20.68", "Al 0.71 8.15 20.86", "Al 2.12 12.77 21.48", "Al 0.71 17.48 21.77", "Al 2.12 0.87 21.84", "Al 0.71 5.55 21.93", "Al 2.12 10.17 22.32", "Al 0.71 14.84 22.86", "Al 2.12 19.55 23.03", "Al 0.71 2.93 23.09", "Al 2.12 7.59 23.29", "Al 0.71 12.22 23.82", "Al 2.12 16.91 24.15", "Al 0.71 0.29 24.25", "Al 2.12 4.99 24.36", "Al 0.71 9.63 24.71", "Al 2.12 14.29 25.21", "Al 0.71 18.97 25.41", "Al 2.12 2.36 25.49", "Al 0.71 7.04 25.69", "Al 2.12 11.69 26.19", "Al 0.71 16.34 26.54", "Al 2.12 21.03 26.65", "Al 0.71 4.42 26.75", "Al 2.12 9.10 27.08", "Al 0.71 13.74 27.61", "Al 2.12 18.39 27.81", "Al 0.71 1.78 27.87", "Al 2.12 6.49 28.04", "Al 0.71 11.16 28.58", "Al 2.12 15.77 28.97", "Al 0.71 20.45 29.06", "Al 2.12 3.84 29.13", "Al 0.71 8.56 29.42", "Al 2.12 13.18 30.04", "Al 0.71 17.83 30.22", "Al 2.12 1.21 30.24", "Al 0.71 5.93 30.36", "Al 2.12 10.59 31.00", "Al 0.71 15.17 31.44", "Al 2.12 19.91 31.48", "Al 0.71 3.28 31.50", "Al 2.12 8.01 31.71", "Al 0.71 12.49 32.54", "Al 2.12 17.30 32.59", "Al 0.71 0.71 32.60", "Al 2.12 5.37 32.63"]}, "run_times": ["search for the boundary's low forms, on the learned potential NEP89 (in LAMMPS) and the learned potential PET-MAD, 2 runs: 1,339 to 1,353 s each on 16 vCPUs (AMD EPYC, Intel Xeon).", "r²SCAN relaxation of the bulk, in our DFT code (1 atoms): 8 s on 16 vCPUs (AMD EPYC).", "r²SCAN relaxation of one form of the boundary, with single points of it and of the perfect crystal, in our DFT code, 3 runs (126 atoms): 198 to 296 s each on 16 vCPUs (AMD EPYC 9755, Intel Xeon).", "r²SCAN relaxation of one form of the boundary, with single points of it and of the perfect crystal, in our DFT code (134 atoms): 147 s on 32 vCPUs (Intel Xeon).", "r²SCAN single points of the bicrystal and the perfect crystal, in our DFT code, 3 runs (126 to 134 atoms): 157 to 281 s each on 32 vCPUs (AMD EPYC 9755, Intel Xeon).", "search for the weakest cut, on the learned potential PET-MAD (126 atoms): 147 s on 16 vCPUs (AMD EPYC).", "r²SCAN relaxation and single point of the cleaved cell, in our DFT code, 2 runs (126 atoms): 284 to 404 s each on 32 vCPUs (AMD EPYC 9755).", "PBEsol relaxation of the bulk, in our DFT code (1 atoms): 8 s on 16 vCPUs (AMD EPYC).", "PBEsol single points of the bicrystal and the perfect crystal, in our DFT code (126 atoms): 182 s on 16 vCPUs (AMD EPYC 9755).", "PBEsol single point of the cleaved cell, in our DFT code (126 atoms): 142 s on 32 vCPUs (AMD EPYC).", "RPBE relaxation of the bulk, in our DFT code (1 atoms): 9 s on 16 vCPUs (AMD EPYC).", "RPBE single points of the bicrystal and the perfect crystal, in our DFT code (126 atoms): 142 s on 16 vCPUs (AMD EPYC).", "RPBE single point of the cleaved cell, in our DFT code (126 atoms): 219 s on 32 vCPUs (Intel Xeon).", "search for the perfect crystal's weakest flat cut, on the learned potential PET-MAD (53 atoms): 31 s on 8 vCPUs (AMD EPYC).", "r²SCAN relaxation and single point of the cleaved cell, in our DFT code (53 atoms): 161 s on 16 vCPUs (AMD EPYC 9755)."]}